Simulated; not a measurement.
{"material": "amorphous SiO₂/largely crystalline HfO₂ with an oxide layer of 50% Ca and 50% Pb", "family": "dipole layers between amorphous silica and largely crystalline hafnia", "design": {"dopant": "Ca", "codopant": "Pb", "share": 50}, "added_cations_1e14_per_cm2": {"Ca": 3.63, "Pb": 3.63}, "method": "Learned potentials made this structure. NEP89 quenched the two films, and PET-MAD relaxed them, and then, with every mass set to 25 u, melted the middle of the stack at 5000 K, held it at 3200 K for 4.5 ps, cooled it to 1400 K in 9 ps and then to 100 K, and relaxed it. r²SCAN at 500 eV (PAW, Γ point, dipole correction) then relaxed it for up to 12 steps, towards 0.12 eV/Å. Atoms tagged 0 stayed where the potentials put them, and those tagged 2 moved as one body. The undoped stacks' and crystalline oxides' values were calculated beforehand in the DFT code, with the same PAW files. A threshold shift is the vacuum step of a blank, which is the same stack with a layer of HfO₂, less this stack's.", "check_against_measurements": "This method missed its check: for six elements, differences between mean shifts were 0.32 V off, where 0.25 was allowed and predicting no change gives 0.44. That supports a large change's direction, and not its size. The other quantities are unchecked. No measured shift was compared for Ca. No measured shift was compared for Pb.", "limits": "There is no silicon channel, gate metal or fixed charge, and the layer was put at the interface by hand. The potentials have no explicit long-range electrostatics. PET-MAD's energies favour large dipoles more than r²SCAN's do, so it probably exaggerates differences between layers. The slab's free faces can set its gap. The melt's height is fixed by an assumed volume for each oxide, which the added thickness mostly repeats.", "note": "This is one small glass. Its step scatters from glass to glass by 0.6 to 1.2 V, depending on the layer, so only the mean of many is a prediction. A state's shares are as the DFT code divides it among the atoms, and another division would give other shares.", "zero_of_the_shifts": "The blank only adds HfO₂ to HfO₂, which should shift nothing, yet its vacuum step lies 0.26 ± 0.05 V from that of the stack with no layer, for an unknown cause. So the zero of these shifts is unsure by about that much, and those from the blank were mostly more negative than the measured ones.", "threshold_shift_of_all_cells_V": {"mean": -0.841, "standard_error": 0.073, "cells": 128, "mean_from_the_stack_with_no_layer": -0.576}, "r2SCAN": {"vacuum_step_hafnia_less_silica_eV": 0.571, "slab_gap_eV": 3.088, "highest_filled_state_shares": {"Si": 0.02, "O": 0.71, "Hf": 0.03, "Pb": 0.23, "Ca": 0.0}, "lowest_empty_state_shares": {"Si": 0.31, "O": 0.66, "Hf": 0.0, "Pb": 0.0, "Ca": 0.04}, "threshold_shift_V": -1.819, "largest_force_left_eV_per_angstrom": 0.102, "dopants": {"Ca": {"effective_coordination_number": 4.78, "oxygen_bond_angstrom": 2.344, "share_of_its_oxygens_on_Si": 0.44, "share_of_its_oxygens_on_Hf": 0.61}, "Pb": {"effective_coordination_number": 3.82, "oxygen_bond_angstrom": 2.379, "share_of_its_oxygens_on_Si": 0.19, "share_of_its_oxygens_on_Hf": 0.88}}, "Si_O_Si_bridges": 44, "oxygens_on_one_Si": 8, "O_O_bonds": 0}, "structure_from_the_learned_potentials": {"cell_angstrom": [10.5, 10.5, 29.0], "elements": "Si O O O O O O Si O Si O O Si O Si Si O O O O O O O Si O Si Si Si O Si O O Si O Si O O O Si Si O O O O O O Si Si O O O O O O Si Si O O O O O Si Si O O O O Si O Si O Si Hf O O Hf O O Hf Hf Hf O O Hf O O Hf O O O O O O Hf Hf O O Hf O O O O O O O O Hf O O Hf O O Hf Hf O O Hf O O O O O O Hf O Hf O O O Hf O O O Hf Hf Hf Hf O O O O O Hf Hf Pb O Ca O Pb Pb O O Ca Pb Ca O O O O Ca", "tags": "1110101010101110100110010101011000111110100101100001110011010011010000012111122211122211212122121112111211122212212212112221211112122121212122221111111111111111", "positions_angstrom": [[8.116, 3.439, 11.54], [3.417, 9.41, 11.231], [2.666, 5.538, 13.187], [4.388, 4.452, 6.053], [0.848, 8.919, 11.891], [7.135, 4.186, 5.986], [1.811, 2.368, 11.728], [8.097, 5.47, 6.362], [9.756, 3.224, 11.51], [2.338, 1.19, 5.798], [6.325, 1.332, 9.777], [5.652, 2.505, 7.431], [6.006, 7.403, 9.598], [7.259, 6.358, 9.869], [10.188, 8.024, 12.697], [0.326, 8.301, 8.423], [8.803, 8.121, 11.822], [5.387, 7.601, 8.031], [7.51, 8.94, 6.964], [6.039, 10.233, 11.809], [5.83, 7.796, 15.437], [2.685, 3.723, 7.766], [7.8, 0.941, 7.555], [0.726, 3.213, 10.875], [9.202, 10.196, 5.409], [7.087, 0.708, 11.069], [0.176, 9.542, 5.74], [1.627, 5.879, 12.043], [9.549, 5.746, 5.661], [3.394, 2.359, 11.268], [7.546, 4.471, 12.598], [5.148, 8.707, 5.769], [6.307, 1.23, 8.202], [0.181, 9.492, 7.355], [2.075, 8.572, 10.892], [4.886, 6.821, 10.557], [9.496, 8.288, 9.323], [2.314, 6.962, 11.011], [7.409, 5.001, 9.076], [5.132, 10.328, 6.026], [10.022, 8.488, 14.196], [1.743, 5.409, 5.826], [5.978, 4.854, 8.267], [4.132, 3.785, 11.315], [0.517, 6.892, 7.632], [3.36, 1.954, 9.638], [5.473, 9.323, 14.985], [0.481, 6.482, 6.058], [0.49, 7.967, 5.273], [2.345, 2.781, 5.34], [3.814, 0.568, 5.48], [6.889, 8.729, 9.892], [1.617, 8.711, 9.332], [1.326, 4.742, 10.88], [2.765, 4.144, 6.195], [6.256, 7.944, 6.7], [7.739, 3.736, 9.978], [4.494, 9.364, 13.645], [8.501, 5.274, 7.937], [4.035, 1.228, 12.234], [6.557, 0.323, 5.363], [7.849, 10.387, 6.294], [4.478, 10.155, 12.238], [8.472, 10.442, 10.686], [1.267, 0.123, 5.168], [0.88, 2.705, 9.322], [5.297, 0.058, 7.651], [2.272, 2.344, 8.511], [1.971, 1.234, 7.381], [5.749, 4.013, 6.877], [7.004, 6.656, 6.082], [8.434, 8.829, 10.419], [10.002, 2.217, 23.397], [2.093, 0.425, 20.172], [6.869, 10.122, 14.81], [0.602, 5.52, 19.625], [10.195, 0.791, 19.616], [3.604, 3.966, 23.823], [2.162, 7.465, 22.302], [4.753, 5.714, 23.389], [5.136, 6.24, 16.44], [7.289, 0.474, 20.231], [4.204, 8.68, 18.844], [10.0, 5.717, 23.405], [6.002, 5.715, 21.804], [6.044, 0.464, 23.771], [1.168, 2.193, 19.623], [1.681, 9.142, 17.973], [8.853, 7.468, 23.832], [10.274, 2.294, 14.98], [8.856, 0.473, 23.831], [6.597, 2.428, 15.23], [8.854, 3.965, 23.827], [4.751, 9.212, 23.395], [0.748, 9.403, 19.687], [0.752, 9.21, 21.82], [4.355, 6.094, 18.376], [0.512, 3.124, 16.542], [6.731, 5.388, 17.748], [0.795, 3.968, 23.77], [6.753, 7.436, 20.003], [3.316, 7.109, 16.241], [7.292, 4.032, 20.112], [3.28, 9.213, 22.008], [6.862, 9.707, 18.025], [1.649, 7.426, 20.091], [2.774, 7.438, 18.179], [8.531, 2.218, 22.008], [0.796, 0.467, 23.77], [7.417, 7.467, 22.298], [5.053, 1.983, 17.571], [3.604, 7.465, 23.822], [10.003, 9.216, 23.407], [5.787, 5.499, 19.68], [8.53, 9.219, 22.02], [3.276, 5.715, 22.006], [8.551, 0.319, 18.622], [0.759, 2.216, 21.814], [4.761, 0.579, 19.814], [2.026, 4.104, 15.838], [0.75, 5.72, 21.818], [3.283, 2.214, 22.013], [6.045, 3.972, 23.77], [6.558, 0.966, 16.465], [3.605, 0.463, 23.826], [5.816, 9.345, 19.716], [5.034, 4.907, 15.049], [1.335, 5.996, 17.903], [4.735, 3.833, 19.832], [7.418, 0.468, 22.303], [10.295, 3.52, 18.766], [8.529, 5.718, 22.017], [6.044, 7.461, 23.766], [8.378, 4.167, 18.283], [7.415, 3.968, 22.298], [5.811, 2.225, 19.556], [4.751, 2.215, 23.402], [7.546, 2.2, 18.214], [6.005, 2.221, 21.819], [1.693, 1.898, 17.717], [0.794, 7.467, 23.78], [6.005, 9.211, 21.813], [2.166, 3.965, 22.297], [2.168, 0.464, 22.299], [4.123, 2.857, 15.461], [0.214, 6.46, 12.588], [3.423, 0.266, 17.96], [7.527, 1.972, 11.97], [1.478, 6.184, 15.267], [8.318, 7.554, 17.716], [9.21, 5.88, 19.1], [9.417, 8.955, 19.013], [8.344, 3.552, 14.604], [9.188, 0.174, 14.395], [5.109, 5.286, 12.753], [9.274, 4.326, 16.49], [8.681, 0.503, 16.628], [1.874, 4.013, 20.209], [4.781, 10.277, 16.111], [3.543, 5.324, 9.687]]}, "structure_after_r2SCAN": {"cell_angstrom": [10.5, 10.5, 29.0], "elements": "Si O O O O O O Si O Si O O Si O Si Si O O O O O O O Si O Si Si Si O Si O O Si O Si O O O Si Si O O O O O O Si Si O O O O O O Si Si O O O O O Si Si O O O O Si O Si O Si Hf O O Hf O O Hf Hf Hf O O Hf O O Hf O O O O O O Hf Hf O O Hf O O O O O O O O Hf O O Hf O O Hf Hf O O Hf O O O O O O Hf O Hf O O O Hf O O O Hf Hf Hf Hf O O O O O Hf Hf Pb O Ca O Pb Pb O O Ca Pb Ca O O O O Ca", "tags": "1110101010101110100110010101011000111110100101100001110011010011010000012111122211122211212122121112111211122212212212112221211112122121212122221111111111111111", "positions_angstrom": [[8.122, 3.49, 11.548], [3.428, 9.494, 11.137], [2.616, 5.585, 13.164], [4.388, 4.452, 6.053], [0.847, 9.01, 11.822], [7.135, 4.186, 5.986], [1.819, 2.457, 11.714], [8.097, 5.47, 6.362], [9.76, 3.296, 11.487], [2.338, 1.19, 5.798], [6.308, 1.364, 9.771], [5.652, 2.505, 7.431], [6.01, 7.425, 9.603], [7.262, 6.381, 9.851], [10.196, 8.14, 12.667], [0.326, 8.301, 8.423], [8.792, 8.223, 11.815], [5.387, 7.601, 8.031], [7.51, 8.94, 6.964], [6.039, 10.277, 11.8], [5.593, 7.866, 15.436], [2.685, 3.723, 7.766], [7.8, 0.941, 7.555], [0.728, 3.287, 10.853], [9.202, 10.196, 5.409], [7.084, 0.759, 11.066], [0.176, 9.542, 5.74], [1.602, 5.956, 12.018], [9.549, 5.746, 5.661], [3.396, 2.418, 11.252], [7.512, 4.533, 12.569], [5.148, 8.707, 5.769], [6.307, 1.23, 8.202], [0.181, 9.492, 7.355], [2.086, 8.636, 10.854], [4.894, 6.854, 10.566], [9.493, 8.309, 9.315], [2.333, 7.033, 11.006], [7.405, 5.015, 9.08], [5.132, 10.328, 6.026], [10.053, 8.6, 14.16], [1.743, 5.409, 5.826], [5.978, 4.854, 8.267], [4.131, 3.843, 11.276], [0.517, 6.892, 7.632], [3.361, 1.965, 9.633], [5.279, 9.4, 14.981], [0.481, 6.482, 6.058], [0.49, 7.967, 5.273], [2.345, 2.781, 5.34], [3.814, 0.568, 5.48], [6.89, 8.754, 9.87], [1.635, 8.717, 9.287], [1.313, 4.824, 10.832], [2.765, 4.144, 6.195], [6.256, 7.944, 6.7], [7.735, 3.755, 9.978], [4.392, 9.4, 13.576], [8.501, 5.274, 7.937], [4.042, 1.289, 12.206], [6.557, 0.323, 5.363], [7.849, 10.387, 6.294], [4.462, 10.214, 12.193], [8.457, 10.507, 10.62], [1.267, 0.123, 5.168], [0.884, 2.731, 9.311], [5.297, 0.058, 7.651], [2.272, 2.344, 8.511], [1.971, 1.234, 7.381], [5.749, 4.013, 6.877], [7.004, 6.656, 6.082], [8.432, 8.89, 10.398], [9.714, 2.396, 23.38], [1.818, 0.592, 20.15], [6.686, 10.179, 14.848], [0.346, 5.697, 19.61], [9.928, 0.968, 19.599], [3.316, 4.145, 23.806], [1.874, 7.643, 22.285], [4.465, 5.893, 23.372], [4.871, 6.344, 16.458], [7.0, 0.663, 20.215], [3.929, 8.87, 18.784], [9.712, 5.895, 23.388], [5.714, 5.894, 21.788], [5.756, 0.643, 23.754], [0.904, 2.362, 19.611], [1.388, 9.311, 17.945], [8.564, 7.646, 23.815], [9.96, 2.417, 14.982], [8.568, 0.652, 23.814], [6.306, 2.485, 15.129], [8.565, 4.144, 23.81], [4.463, 9.391, 23.378], [0.475, 9.582, 19.673], [0.464, 9.388, 21.803], [4.072, 6.286, 18.398], [0.226, 3.249, 16.538], [6.433, 5.497, 17.753], [0.507, 4.147, 23.753], [6.497, 7.62, 19.93], [3.051, 7.215, 16.22], [7.005, 4.183, 20.099], [2.992, 9.392, 21.991], [6.558, 9.92, 18.016], [1.385, 7.595, 20.06], [2.492, 7.62, 18.147], [8.243, 2.396, 21.991], [0.508, 0.645, 23.753], [7.129, 7.645, 22.281], [4.778, 2.127, 17.508], [3.316, 7.643, 23.805], [9.715, 9.395, 23.39], [5.491, 5.647, 19.679], [8.242, 9.397, 22.004], [2.988, 5.894, 21.989], [8.282, 0.49, 18.634], [0.471, 2.394, 21.797], [4.464, 0.77, 19.786], [1.722, 4.22, 15.803], [0.462, 5.898, 21.801], [2.995, 2.392, 21.996], [5.757, 4.15, 23.753], [6.302, 1.083, 16.444], [3.317, 0.641, 23.809], [5.503, 9.544, 19.704], [4.848, 4.989, 15.087], [1.04, 6.174, 17.86], [4.448, 3.991, 19.797], [7.13, 0.646, 22.286], [10.021, 3.655, 18.741], [8.241, 5.896, 22.0], [5.756, 7.64, 23.749], [8.115, 4.31, 18.293], [7.127, 4.147, 22.281], [5.536, 2.395, 19.536], [4.463, 2.394, 23.385], [7.259, 2.36, 18.176], [5.717, 2.4, 21.802], [1.425, 2.051, 17.702], [0.506, 7.646, 23.763], [5.717, 9.39, 21.796], [1.878, 4.143, 22.28], [1.879, 0.642, 22.282], [3.865, 2.947, 15.441], [0.189, 6.567, 12.51], [3.137, 0.434, 17.916], [7.536, 2.016, 11.964], [1.192, 6.312, 15.301], [7.922, 7.698, 17.866], [8.937, 6.008, 19.138], [9.133, 9.138, 19.036], [8.049, 3.687, 14.648], [9.021, 0.255, 14.465], [4.976, 5.362, 12.822], [9.007, 4.484, 16.489], [8.439, 0.665, 16.638], [1.594, 4.19, 20.188], [4.525, 10.379, 16.04], [3.529, 5.383, 9.71]]}, "run_times": ["melt and quench of 2 cells with the learned potential PET-MAD, 64 runs (160 atoms): 2,418 to 5,605 s each on 4 vCPUs (AMD EPYC, Intel Xeon).", "r²SCAN relaxation, 128 runs (160 atoms): 101 to 1,026 s each on 16 vCPUs (AMD EPYC, Intel Xeon).", "HSE06 single point, 4 runs (160 atoms): 413 to 654 s each on 16 vCPUs (AMD EPYC)."]}